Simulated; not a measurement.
{"formula": "Mg2FeTaO6", "space_group": "P2_1/m", "property": "refractive index and optical absorption", "method": {"name": "r²SCAN+U by independent particles, moved to HSE06's gap, without excitons, local fields, phonons or spin–orbit coupling", "program": "dft", "known_error": "We have no test on magnets, and in our tests on 54 other crystals with direct gaps over 1.2 eV, it missed the refractive index measured below the gap by 3% on average."}, "notes": ["In a magnet one shift for all transitions is crude, and those within an ion's own shell, which colour many such crystals, are missing.", "The onsets share the error of HSE06's gap. In our tests on 44 magnetic insulators of 3d metals, HSE06 missed the measured gap, mostly an edge of absorption, by 0.7 eV on average, and was usually too wide.", "The remaining notes are on the crystal's structure and ground state.", "In our tests on oxides, the gap in r²SCAN with a U missed measured ones by 0.5 eV on average, and was about as often too wide as too narrow.", "r²SCAN+U can choose the wrong magnetic order, or give one to a crystal that really has none."], "values": {"refractive_index_at_long_wavelengths": 2.09, "electronic_permittivity": 4.38, "refractive_index_at_589_nm": 2.16, "refractive_index_at_589_nm_by_polarisation": {"along b": 2.15, "at 30° from a": 2.15, "at 30° from c": 2.18}, "birefringence_at_long_wavelengths": 0.029, "birefringence_at_589_nm": 0.028, "abbe_number": 22, "onset_of_direct_absorption_at_1_per_μm_eV": 3.88, "onset_above_band_gap_eV": 0.2, "onset_of_direct_absorption_at_10_per_μm_eV": 3.95, "direct_absorption_at_589_nm_per_μm": 0, "efficiency_of_an_ideal_solar_cell_0.5_μm_thick_by_direct_absorption_percent": 0.2}, "structure": {"cell": {"a": 5.144, "b": 7.525, "c": 5.356, "beta": 90.27}, "sites": [["Mg", "2e", 0.0113, 0.25, 0.4338], ["Mg", "2e", 0.5022, 0.25, 0.9603], ["Fe", "2a", 0, 0, 0], ["Ta", "2d", 0.5, 0, 0.5], ["O", "2e", 0.6319, 0.25, 0.5634], ["O", "2e", 0.8759, 0.25, 0.0689], ["O", "4f", 0.1824, 0.0676, 0.6764], ["O", "4f", 0.3294, 0.0675, 0.1865]], "relaxed_in": "r²SCAN+U (U = 2.5 eV on Fe)", "starting_structure": "a calculated one from the Alexandria database"}, "ground_state": {"method": "r²SCAN+U", "program": "dft", "energy_above_hull_meV_per_atom": 101, "magnetic_order": "antiferromagnetic"}, "notes_on_the_results": {"notes": ["Every transition is moved up by 1.03 eV, which makes the least direct gap 3.75 eV, as in HSE06. The band gap in HSE06 is 3.68 eV, and without phonons nothing is absorbed between the two.", "The transition across r²SCAN+U's least direct gap is weak: its Kane energy 2|p|²/m is 0.01 eV, as a mean over polarisations. Several states lie at each end, and the Kane energy is summed over those at one end. The first transition at that point whose mean Kane energy is 1 eV or more lies 1.12 eV higher.", "The polarisations' onsets lie close together: their spread, from where one reaches 1 per μm to where all do, is 0.05 eV.", "Up to 11 eV, the mean ε₂, smoothed by 0.1 eV, has peaks of 1.2 at 4.0 eV, 4.6 at 4.9 eV and 5.1 at 6.7 eV."]}, "run_times": {"this_property": ["HSE06 single point with band energies (40 atoms, 16 k-points, bands at 6 k-points, spin-polarised): 1.7 min on 16 vCPUs (AMD EPYC).", "r²SCAN+U single point with independent-particle optics (40 atoms, 96 k-points, 48-point k-mesh for the optics, 309 bands, k·p interpolation between the k-points, spin-polarised): 2.4 min on 16 vCPUs (AMD EPYC).", "r²SCAN+U single point with independent-particle optics (40 atoms, 96 k-points, 1 k-point for the optics, 97 empty bands, spin-polarised): 57 s on 16 vCPUs (AMD EPYC).", "Together these used 80 vCPU-minutes."]}}